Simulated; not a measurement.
{"formula": "Sr2SnS5", "space_group": "P2_12_12", "property": "relaxed structure and formation energy", "method": {"name": "r²SCAN", "program": "dft", "known_error": "On compounds other than oxides and halides in our tests, it missed measured formation enthalpies by 0.06 eV per atom and volumes by 1.6% on average. Its competing phases and elements may have used any of our builds. Put on one zero, their energies agreed within 0.13 meV per atom in nine of ten, but about one magnetic run in fifty ended in another state."}, "notes": ["A learned potential took the relaxation's first steps, and DFT finished it. No distortion of lower symmetry was looked for, except any that an order of spins or orbitals brings, so the crystal may be unstable against one.", "The values with spin–orbit coupling rest on a further run, with no atom moved. All the others leave it out.", "The hull is built from a list of measured and predicted phases of these elements, in the same method. Most of those were relaxed by a learned potential and then loosely by DFT, which in a few left the potential's cell as it was.", "A label such as Sr1 counts that element's sites, in the structure's order.", "The relaxed crystal is itself among the listed phases, one from the Materials Project.", "The gap in r²SCAN is typically 20 to 30% too narrow, by our tests."], "values": {"formation_energy_eV_per_atom": -1.45, "energy_above_hull_meV_per_atom": 10, "cohesive_energy_eV_per_atom": 4.15, "band_gap_eV": 1.36, "gap_is_direct": true, "least_direct_gap_eV": 1.36, "density_g_per_cm3": 3.95, "volume_Å3_per_atom": 23.84, "magnetic_order": "none", "formation_energy_with_spin_orbit_eV_per_atom": -1.448, "band_gap_with_spin_orbit_eV": 1.36, "least_direct_gap_with_spin_orbit_eV": 1.36, "dimensions_of_bonding": 3, "is_polar": false, "nearest_neighbours_Å": {"S–S": 2.08, "Sn–S": 2.43, "Sr–S": 2.98}, "neighbours": {"Sr1 and Sr2": "9 S at 2.98 to 3.57 Å", "Sn": "5 S at 2.43 to 2.77 Å [SnS₅ square pyramid]", "S1": "2 S at 2.08 Å (114° apart) and 4 Sr (2 at 3.24 and 2 at 3.30 Å)", "S2": "2 Sn at 2.61 Å (115° apart) and 2 Sr at 3.19 Å", "S3": "1 S at 2.08 Å and 4 Sr at 3.11 to 3.16 Å", "S4": "2 Sn at 2.47 and 2.77 Å (103° apart) and 3 Sr (1 at 3.16, 1 at 3.20 and 1 at 3.57 Å)", "S5 and S6": "1 Sn at 2.43 to 2.46 Å and 4 Sr at 2.98 to 3.13 Å"}, "lowest_mixture_of_other_formulas": [{"formula": "Sr2SnS4", "space_group": "Pnma", "share_of_atoms": 0.875, "formation_energy_eV_per_atom": -1.646, "structure_is_by_analogy": true}, {"formula": "S", "share_of_atoms": 0.125}], "energy_above_that_mixture_meV_per_atom": -10}, "measured": ["Measured on Sr2SnS5 (monoclinic): band gap 2.38 eV.", "Measured on Sr2SnS5 (orthorhombic): density 3.88 g/cm³ (directly measured, not X-ray).", "Measured on Sr2SnS5 (orthorhombic): density 4 g/cm³ (X-ray density)."], "structure": {"cell": {"a": 11.767, "b": 15.806, "c": 4.102}, "sites": [["Sr", "4c", 0.1228, 0.1785, 0.4896], ["Sr", "4c", 0.2479, 0.9291, 0.4761], ["Sn", "4c", 0.0631, 0.631, 0.9465], ["S", "2a", 0, 0, 0.2641], ["S", "2b", 0, 0.5, 0.6031], ["S", "4c", 0.0511, 0.8965, 0.9868], ["S", "4c", 0.1135, 0.7269, 0.494], ["S", "4c", 0.1346, 0.3219, 0.0161], ["S", "4c", 0.2498, 0.0689, 0.9694]], "relaxed_in": "r²SCAN", "before_relaxation": {"source": "a calculated one from the Materials Project", "space_group": "P2_12_12", "cell": {"a": 11.779, "b": 15.812, "c": 4.104}, "sites": [["Sr", "4c", 0.1229, 0.1784, 0.4896], ["Sr", "4c", 0.2478, 0.9287, 0.4747], ["Sn", "4c", 0.0633, 0.6309, 0.9487], ["S", "2a", 0, 0, 0.2629], ["S", "2b", 0, 0.5, 0.6057], ["S", "4c", 0.0508, 0.8968, 0.9868], ["S", "4c", 0.1136, 0.7267, 0.4958], ["S", "4c", 0.1341, 0.3218, 0.0174], ["S", "4c", 0.25, 0.0687, 0.9682]]}}, "notes_on_the_results": {"notes": ["Its formula gives only the ratio of its atoms. Judged by their distances, some form S3 groups.", "Through its 9 S, Sr1 shares faces with 5 Sr, edges with 4 Sn, and corners with 9 Sr. Through its 9 S, Sr2 shares faces with 5 Sr, edges with 2 Sn, and corners with 8 Sr and 4 Sn. Through its 5 S, Sn shares edges with 6 Sr, and corners with 4 Sr and 3 Sn (Sn–S–Sn 103 to 115°).", "The formation energy is relative to fcc Sr (ferromagnetic in r²SCAN, unlike the real metal; the moments lower that metal by about 8 meV per Sr atom), grey Sn and orthorhombic S₈.", "The crystal lies 10 meV per atom above another structure of this formula, one built by analogy with a form of Sr₂SnSe₅, in space group P2_12_12 too but with its atoms arranged differently. That structure has a formation energy of −1.460 eV per atom and 24.2 Å³ per atom, and is listed with 64 atoms in its primitive cell. On its own mesh of k-points, that structure's gap is 1.6 eV in r²SCAN.", "The Sr₂SnS₄ in the mixture lies 16 meV per atom below a measured form, which is in space group Ama2 (COD 1536641).", "No moments survive from a start with parallel spins.", "The band gap is direct, at Γ."]}, "run_times": {"relaxation_and_ground_state": ["The learned potential PET-MAD, first guess at the structure, which DFT may not use (32 atoms): 13 s on 4 vCPUs (Intel Xeon).", "r²SCAN single point, 2 runs (32 atoms): 15 s (8 k-points) and 42 s (12 k-points, spin-polarised) on 4 vCPUs (AMD EPYC).", "r²SCAN single point (32 atoms, 60 k-points): 22 s on 16 vCPUs (AMD EPYC).", "r²SCAN relaxation (32 atoms, 12 k-points, 5 steps): 20 s on 16 vCPUs (AMD EPYC).", "r²SCAN single point with band energies, 2 runs (32 atoms, 12 k-points): 16 s (bands at 7 k-points) and 28 s (bands at 36 k-points) on 16 vCPUs (AMD EPYC).", "r²SCAN single point with band energies (32 atoms, 12 k-points, bands at 4 k-points): 31 s on 4 vCPUs (AMD EPYC).", "r²SCAN+SOC single point with band energies (32 atoms, 8 k-points, bands at 12 k-points): 42 s on 16 vCPUs (AMD EPYC).", "Together these used 41 vCPU-minutes."]}}